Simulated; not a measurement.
{"formula": "CeNiP", "space_group": "P6_3/mmc", "property": "magnetic moments under pressure", "method": {"name": "r²SCAN, from cells of slightly less and more volume with the shape and atoms relaxed, at 0 K", "program": "dft", "known_error": "In our tests of r²SCAN on three strongly magnetic metals, the net moment's fall with pressure was within 12% of the measured one in two of them, but three times too small in YFe₂, and in 29 crystals whose d ln m/d ln V was 1 or more, another meta-GGA found no magnetic order in half, and typically differed by a factor of two in the rest."}, "notes": ["The remaining notes are on the crystal's structure and ground state.", "r²SCAN leaves the 4f electron of trivalent Ce at the Fermi level, which can make an insulator a metal. A partly filled 4f shell has several states in r²SCAN, and a calculation can end in one that is up to 0.1 eV per atom above the lowest.", "r²SCAN can give a metal moments that are too large, or that the real one lacks, and can choose the wrong order."], "values": {"log_moment_slope_with_log_volume": 1.64, "hydrostatic_bulk_modulus_GPa": 107}, "structure": {"cell": {"a": 3.944, "c": 16.009}, "sites": [["Ce", "2a", 0, 0, 0], ["Ce", "2b", 0, 0, 0.25], ["Ni", "4f", "1/3", "2/3", 0.1248], ["P", "4f", "1/3", "2/3", 0.6261]], "relaxed_in": "r²SCAN", "starting_structure": "a calculated one from the Materials Project"}, "ground_state": {"method": "r²SCAN", "program": "dft", "energy_above_hull_meV_per_atom": 7, "magnetic_order": "ferromagnetic"}, "notes_on_the_results": {"notes": ["With 2% less and more volume (steps of 0.02 in ln V), and the shape and atoms relaxed, in the same magnetic order, the pressure changes by +2.20 and −2.06 GPa, which is a bulk modulus of 107 GPa. Each 1% of volume changes a by 0.30% and c by 0.41%.", "The integral of the spin density's size, which is 0.45 μB per atom, changes by −3.81% when squeezed and by +2.74% when stretched, so d ln m/d ln V is 1.64. The net moment changes by −0.035 and +0.023 μB per formula unit.", "The remaining notes are on the crystal's structure and ground state.", "The crystal lies 7 meV per atom above another structure of this formula, in space group P6_3/mmc too but with its atoms arranged differently."]}, "run_times": {"this_property": ["r²SCAN relaxation in a fixed cell, 5 runs (12 atoms, 507 k-points, spin-polarised): from 83 s (3 steps) to 2.1 min (4 steps) on 16 vCPUs (AMD EPYC), summing to 8.5 min."]}}